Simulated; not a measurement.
{"formula": "Nb2TeS3", "space_group": "Pm", "property": "magnetic ground state among collinear orders", "method": {"name": "r²SCAN+rVV10", "program": "dft", "known_error": "On insulators without a U in our tests, it told rightly whether a magnet has a net moment or is an antiferromagnet in 124 of 135, missed measured ordered moments by 0.4 μB on average, and gave an order to 9 of 22 that really have none. Its competing phases and elements may have used any of our builds. Put on one zero, their energies agreed within 0.13 meV per atom in nine of ten, but about one magnetic run in fifty ended in another state."}, "notes": ["The moments are spins alone, and a site's is that within a sphere whose radius is about 0.4 of its atom's shortest bond.", "A label such as Nb1 counts that element's sites, in the structure's order.", "The values with spin–orbit coupling rest on a further run, with no atom moved and the spins started along c. All the others leave it out."], "caution": "Some of these results are doubtful; see the notes after them.", "structure": {"cell": {"a": 5.907, "b": 3.423, "c": 7.627, "beta": 121.75}, "sites": [["Nb", "1a", 0, 0, 0], ["Nb", "1b", 0.4835, 0.5, 0.9963], ["Te", "1a", 0.8639, 0, 0.3011], ["S", "1a", 0.5072, 0, 0.7743], ["S", "1b", -0.0066, 0.5, 0.7609], ["S", "1b", 0.3212, 0.5, 0.2385]], "relaxed_in": "r²SCAN+rVV10", "starting_structure": "a calculated one from the Open Quantum Materials Database"}, "values": {"magnetic_order": "antiferromagnetic", "kind_of_order_is_decided_in_this_method": true, "net_moment_μB_per_formula_unit": 0.0, "site_moments_μB": {"Nb1": [0.44, -0.44, 0.13, -0.13], "Nb2": [0.4, -0.4, 0.1, -0.1], "Te": [0.03, -0.03, 0.0]}, "with_spin_orbit": {"sizes_of_spin_moments_μB": {"Nb": {"from": 0.1, "to": 0.43}}}, "without_it_on_the_same_k_points": {"sizes_of_spin_moments_μB": {"Nb": {"from": 0.1, "to": 0.44}}}, "list_of_orders": [{"order": "the ground state's order (spins opposed in all of the Nb1–Nb2 pairs at 5.89 Å, all of the Nb1–Nb1 pairs at 6.75 Å and all of the Nb2–Nb2 pairs at 6.75 Å)", "energy_meV_per_magnetic_atom": -1.4}, {"order": "parallel spins (0.4 μB on Nb)", "energy_meV_per_magnetic_atom": 0}, {"order": "spins opposed in none of the Nb1–Nb2 pairs at 5.89 Å, none of the Nb1–Nb1 pairs at 5.91 Å, none of the Nb2–Nb2 pairs at 5.91 Å, all of the Nb1–Nb1 pairs at 6.75 Å and all of the Nb2–Nb2 pairs at 6.75 Å (0.4 μB on Nb)", "energy_meV_per_magnetic_atom": 2.4}]}, "ground_state": {"method": "r²SCAN+rVV10", "program": "dft", "energy_above_hull_meV_per_atom": 90}, "notes_on_the_results": {"notes": ["By their coarse meshes of k-points, the list's energies can be several meV off.", "The crystal's relaxation moved far from the starting structure.", "Spins are parallel out to 3.49 Å, and opposed in all of the Nb1–Nb2 pairs at 5.88 Å and in all at 5.97 Å. The spins form alternating (111) layers, 4.7 Å apart.", "This is the lowest state found from 19 collinear starts. The list's distances and energies, per magnetic atom, are from rougher runs with fewer k-points, on the structure relaxed from parallel spins. With the two compared states relaxed and with the full k-points, this state lies 3.8 meV per magnetic atom below parallel spins. The list leaves out further states, from +7.3 up. The atoms that count as magnetic here are half of the Nb.", "In its magnetic order, a distortion shifts atoms by up to 0.01 Å, which is averaged out in the structure that is given.", "Calculated moments can open a gap as narrow as this crystal's in one that is really a metal, as r²SCAN's do in TaSe₂, though a real gap may also be wider."]}}